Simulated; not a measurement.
{"formula": "Pb5Zr3Ti2O15", "space_group": "R3m", "property": "large polarons", "method": {"name": "r²SCAN, by Fröhlich's model and Feynman's solution of it, from the band masses, the Born charges and the vibrations at Γ", "program": "dft", "known_error": "In our tests on six simple semiconductors and halides, the electrons' coupling lay within 20% of the value that follows from measurements in five (listed by Devreese, arXiv:cond-mat/0004497) and was half of it in CuCl (whose measured phonon we took from memory), and holes, edges of d or f bands and compounds of Pb, Bi or Po weren't tested."}, "notes": ["The values leave out spin–orbit coupling.", "The remaining notes are on the crystal's structure and ground state.", "In a wide-gap oxide of Ti, V, Nb, Ta, Mo or W, the gap in r²SCAN is typically 0 to 15% below the measured edge of absorption, by our tests.", "With spin–orbit coupling a gap in r²SCAN is usually too narrow, so it needn't be nearer the real one than the gap without."], "caution": "Some of these results are doubtful; see the notes after them.", "values": {"electron_frohlich_coupling": null, "electron_polaron_binding_meV": null, "electron_polaron_mass_m_e": null, "hole_frohlich_coupling": null, "hole_polaron_binding_meV": null, "hole_polaron_mass_m_e": null, "mean_longitudinal_polar_phonon_meV": null}, "structure": {"cell": {"a": 5.77, "c": 35.955}, "sites": [["Pb", "3a", 0, 0, 0], ["Pb", "3a", 0, 0, 0.1932], ["Pb", "3a", 0, 0, 0.3977], ["Pb", "3a", 0, 0, 0.5971], ["Pb", "3a", 0, 0, 0.7919], ["Zr", "3a", 0, 0, 0.2868], ["Zr", "3a", 0, 0, 0.6895], ["Zr", "3a", 0, 0, 0.8849], ["Ti", "3a", 0, 0, 0.0899], ["Ti", "3a", 0, 0, 0.487], ["O", "9b", 0.1657, 0.8343, 0.511], ["O", "9b", 0.1689, 0.8311, 0.1141], ["O", "9b", 0.1742, 0.8258, 0.9124], ["O", "9b", 0.1749, 0.8251, 0.315], ["O", "9b", 0.177, 0.823, 0.7174]], "relaxed_in": "r²SCAN", "starting_structure": "a calculated one from the Materials Project"}, "ground_state": {"method": "r²SCAN", "program": "dft", "energy_above_hull_meV_per_atom": 38, "magnetic_order": "none"}, "notes_on_the_results": {"notes": ["A vibration at Γ is imaginary, at 33i cm⁻¹, so the crystal would distort. That vibration's kinetic energy is 80% Pb and 15% O. The model can't be solved with that vibration. ε∞, which doesn't depend on the vibrations, is 5.93.", "The remaining notes are on the crystal's structure and ground state.", "Another structure of this formula, one from the Materials Project in space group Cm, lies 7 meV per atom below the crystal."]}, "run_times": {"this_property": ["r²SCAN DFPT Γ-point phonons, permittivity and Born charges with their ground state (25 atoms, 32 k-points, further k-points of its own for the field's response): 1.7 min on 16 vCPUs (AMD EPYC).", "r²SCAN DFPT Γ-point phonons with their ground state (25 atoms, 100 k-points): 91 s on 16 vCPUs (AMD EPYC).", "r²SCAN single point with band energies (25 atoms, 32 k-points, bands at 98 k-points): 28 s on 16 vCPUs (Intel Xeon).", "r²SCAN single point with band energies, 2 runs (25 atoms, 32 k-points, bands at 11 k-points): 15 to 44 s each on 4 vCPUs.", "Together these used 63 vCPU-minutes."]}}